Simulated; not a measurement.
{"formula": "LaNiPtGa2", "space_group": "P4/nmm", "property": "optical response and colour of a metal", "method": {"name": "r²SCAN", "program": "dft", "known_error": "In our tests on 21 metals, its reflectance near 633 nm missed the measured one by 4 percentage points in the median, but by 19 to 28 in copper, TiN and AuAl₂, and in an earlier test by 38 in VN."}, "notes": ["The spectrum is that of independent particles, without local fields or spin–orbit coupling. The free electrons' damping isn't calculated, but taken as 0.1 eV. The transitions between bands are smeared by 0.1 eV, and their lifetimes, which would smooth peaks and dips, are left out.", "A reflectance is a flat surface's at normal incidence, and the colour is that of its mirror reflection in daylight. They and ε are means over polarisations. The film is free-standing and has that mean ε, and the sunlight is AM1.5G. The sphere is far smaller than the wavelength, and a value for a range is a mean over photon energy.", "r²SCAN misplaces the f levels of La, so the transitions from or to them are unreliable.", "The lowest plasmon is taken as the first energy at which ε₁ rises through zero with an ε₂ under 2, or under 5 if that zero is sharp. The strongest peak of energy loss can lie far higher. Over 8 eV ε₁ often grazes zero, so the plasmon can be many eV wide, and another zero could have counted. Its energy hasn't been tested against measurement."], "caution": "The crystal's structure or ground state is in some doubt; see the notes after the results.", "values": {"unscreened_plasma_energy_of_free_electrons_eV": 3.91, "least_unscreened_plasma_energy_over_polarisations_eV": 2.6, "polarisation_of_plasmon_and_onset": "across c", "lowest_plasmon_eV": 13.23, "interband_onset_eV": null, "reflectance_percent": {"450 nm": 47, "550 nm": 55, "633 nm": 54, "650 nm": 54}, "permittivity_at_633_nm": {"ε1": -1.7, "ε2": 17}, "interband_ε2": {"0.5 eV": 90, "0.75 eV": 68, "1 eV": 37, "1.25 eV": 27, "1.5 eV": 19, "2 eV": 17, "3 eV": 11, "5 eV": 8.1}, "plasmonic_quality_−ε1/ε2_at_633_nm": 0.1, "colour_CIELAB": {"L*": 78, "a*": -2, "b*": 6, "C*": 6}, "sunlight_absorbed_by_an_opaque_piece_percent": 39, "daylight_through_a_10_nm_film_percent": 27, "width_of_hyperbolic_range_eV": 0.0, "absorption_of_a_small_sphere_in_water_um2_per_um3": {"400 to 700 nm": 20, "700 to 1350 nm": 5.8}, "mean_interband_ε2_from_800_to_2500_nm": 46}, "structure": {"origin_choice": 2, "cell": {"a": 4.181, "c": 10.377}, "sites": [["La", "2c", 0.25, 0.25, 0.263], ["Ni", "2c", 0.25, 0.25, 0.6258], ["Pt", "2a", 0.75, 0.25, 0], ["Ga", "2b", 0.75, 0.25, 0.5], ["Ga", "2c", 0.25, 0.25, 0.858]], "relaxed_in": "r²SCAN", "starting_structure": "a calculated one from the Open Quantum Materials Database"}, "ground_state": {"method": "r²SCAN", "program": "dft", "energy_above_hull_meV_per_atom": 43, "magnetic_order": "none"}, "notes_on_the_results": {"notes": ["The free electrons' plasma energy is 3.91 eV (4.4 across c and 2.6 along c). The plasmon is given for light polarised across c, where the crystal conducts best. That polarisation's ε₁ first rises through zero at 3.78 eV, but with an ε₂ of 7.4 that is too damped to count as a plasmon. The lowest zero that is sharp, or has little loss, is the plasmon at 13.23 eV.", "Up to 8 eV, the mean ε₂ of the transitions between bands has a local peak of 9.0 at 4.4 eV. For light polarised across c, the ε₂ of the transitions between bands is already over 1 at 0.3 eV, the lowest energy that is looked at, so no onset is given. A clear window, in which it stays under 1 just above the plasmon, is looked for only where the plasmon lies under 5 eV.", "The absorption of a small sphere of it in water has no strong, clear peak between 0.5 and 5 eV, but rises to 60 μm² per μm³ by 5 eV. The sphere's plasmon needs ε₁ near −3.5 and a small ε₂.", "From 4.43 eV to 5.44 eV, ε₁ is negative for one polarisation and positive for another, and that is the widest of several such stretches. But to count as hyperbolic it has to be larger in size than ε₂ in both, and no such range is 0.05 eV wide. Within that stretch it comes nearest at 4.76 eV, where ε is −2.2 + 7.7i across c and 2.7 + 8.7i along c.", "The remaining notes are on the crystal's structure and ground state.", "Another structure of this formula, one from OQMD in space group P4/nmm too but with its atoms arranged differently, lies 34 meV per atom below the crystal."]}, "run_times": {"this_property": ["r²SCAN single point with independent-particle optics (10 atoms, 384 k-points, 192-point k-mesh for the optics, 174 bands, k·p interpolation between the k-points): 3.0 min on 4 vCPUs (Intel Xeon)."]}}